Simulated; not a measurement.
{"formula": "Nb2FeP", "space_group": "P2_1/m", "property": "Bader charges", "method": {"name": "r²SCAN, with Bader's analysis of the density", "program": "our DFT code", "known_error": "In our tests on over 100 crystals, our DFT code's and VASP's mean charges of an element differed by 0.01 e in the median, and by about 0.3 e at most, in perchlorates, where our DFT code's match a calculation with all the electrons."}, "notes": ["A Bader charge is not an oxidation state: in a salt it's usually smaller, and in an alloy it also counts how the atoms share the space.", "Our own script averages the atoms' charges, and gives any maximum of the density on a bond between two like atoms of a non-metal or metalloid to those atoms.", "Electrons between the atoms, as in an electride, count as an atom's unless the density has a maximum there.", "The remaining notes are on the crystal's structure and ground state.", "r²SCAN puts the magnetic metals Cr, Fe and Co too low in energy beside many of their compounds, so one that has been made can seem unstable, most of all where that element is among its competing phases.", "r²SCAN can give a metal moments that are too large, or that the real one lacks, and can choose the wrong order."], "structure": {"cell": {"a": 4.985, "b": 3.574, "c": 7.074, "beta": 110.75}, "sites": [["Nb", "2e", 0.2193, 0.25, 0.4284], ["Nb", "2e", 0.7217, 0.25, 0.9268], ["Fe", "2e", 0.1335, 0.25, 0.795], ["P", "2e", 0.6393, 0.25, 0.2889]], "relaxed_in": "r²SCAN", "starting_structure": "a calculated one from the Alexandria database"}, "values": {"mean_charges_e": {"Nb": 1.08, "Fe": -0.7, "P": -1.46}, "mean_basin_volumes_Å3": {"Nb": 14.2, "Fe": 13.7, "P": 16.9}}, "ground_state": {"method": "r²SCAN", "program": "our DFT code", "energy_above_hull_meV_per_atom": 117, "magnetic_order": "antiferromagnetic"}, "run_times": {"this_property": ["Our DFT code, r²SCAN single point with Bader charges (16 atoms, 441 k-points, spin-polarised): 3.3 min on 16 vCPUs (AMD EPYC)."]}}